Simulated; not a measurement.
{"series": "RuO(dmpd)* → Ru(dmpd)* + O* (dmpd is 2,4-dimethylpentadienyl, C7H11), on the clean faces of conductors", "what_changes": "the face", "about": "These values are gathered from the members' own records, and the series may have further members that aren't given here. A pair of members is compared in the methods that have both. The methods disagree on it if two put it in opposite orders, each by more than any stated margin, and it's otherwise too close to tell if one is within that margin. Signs are counted likewise. A percentage is null where the mean size is within the margin. Agreement between methods doesn't show that they're right.", "quantities": [{"quantity": "the reaction's energy, in eV", "methods_and_checks": ["Plane-wave PAW DFT. rev-vdW-DF2 made the structures and vibrations, from starts that learned potentials proposed, and r²SCAN+rVV10, optB88-vdW and RPBE are single points on those structures. optB88-vdW is close kin to rev-vdW-DF2, so their agreement shows little, and RPBE has no dispersion, so it binds large fragments too weakly. A star marks what is adsorbed. Each fragment is alone in its cell on a clean face, where a film that grows is crowded and rough. Energies are electronic, with no zero-point energy unless they say so. Against 9 binding energies of H, O and small molecules on Ru, Rh and Ir, derived from measurements, the mean absolute error was 0.33 eV (29% of the mean size) in rev-vdW-DF2, 0.49 (43%) in r²SCAN+rVV10, 0.33 (29%) in optB88-vdW and 0.29 (25%) in RPBE. In rev-vdW-DF2, all of them were too strong. RPBE's error is mostly that of NH₃ and two alkanes, which it binds too weakly or not at all. In rev-vdW-DF2, 7 differences between them of over 0.2 eV (0.61 on average) were 25% off, and 100% had the right sign. So rev-vdW-DF2 missed our pass mark (0.2 eV and 25%, with differences under 50% off and 85% right in sign). Trends between faces are barely tested. No measured case had a halogen, a precursor or a large ligand, or was on Mo or a compound. In all 26 whole reactions that were checked against tabulated enthalpies (of metal halides, carbonyls and RuO₄), all four methods put the way from the gaseous precursor to the film too far uphill, by a mean 1.6 to 1.9 eV a molecule (47% to 57% of the mean size). Their spread doesn't show this error, and how it's shared among the steps is unknown."], "members": [{"member": "Ru(0001)", "rev-vdW-DF2": -0.22, "r²SCAN+rVV10": -0.26, "optB88-vdW": -0.25, "RPBE": -0.47}, {"member": "Ru(10-11)", "rev-vdW-DF2": -0.5, "r²SCAN+rVV10": -0.56, "optB88-vdW": -0.45, "RPBE": -0.35}, {"member": "Ru(10-15)", "rev-vdW-DF2": -0.59, "r²SCAN+rVV10": -0.64, "optB88-vdW": -0.56, "RPBE": -0.67}], "agreement": {"margin": 0.05, "all methods but RPBE": {"on_each_member's_sign": {"agree": 3, "disagree": 0}, "on_each_pair's_order": {"agree": 3, "disagree": 0}}, "all methods": {"on_each_member's_sign": {"agree": 3, "disagree": 0}, "on_each_pair's_order": {"agree": 2, "disagree": 1}}, "r²SCAN+rVV10 against rev-vdW-DF2": {"on_each_member's_sign": {"agree": 3, "disagree": 0}, "on_each_pair's_order": {"agree": 3, "disagree": 0}, "mean_difference": -0.05, "mean_absolute_difference_as_percent_of_the_mean_size": 11.5, "mean_absolute_difference_in_changes_between_members_as_percent_of_their_mean_size": 5.4}, "optB88-vdW against rev-vdW-DF2": {"on_each_member's_sign": {"agree": 3, "disagree": 0}, "on_each_pair's_order": {"agree": 3, "disagree": 0}, "mean_difference": 0.0167, "mean_absolute_difference_as_percent_of_the_mean_size": 8.4, "mean_absolute_difference_in_changes_between_members_as_percent_of_their_mean_size": 21.6}, "RPBE against rev-vdW-DF2": {"on_each_member's_sign": {"agree": 3, "disagree": 0}, "on_each_pair's_order": {"agree": 2, "disagree": 1}, "mean_difference": -0.06, "mean_absolute_difference_as_percent_of_the_mean_size": 36.6, "mean_absolute_difference_in_changes_between_members_as_percent_of_their_mean_size": 108.1}}}, {"quantity": "the barrier, as the rise from the reactants to the highest of them, the top and the products, in eV", "methods_and_checks": ["Plane-wave PAW DFT. rev-vdW-DF2 made the structures and vibrations, from starts that learned potentials proposed, and r²SCAN+rVV10, optB88-vdW and RPBE are single points on those structures. optB88-vdW is close kin to rev-vdW-DF2, so their agreement shows little, and RPBE has no dispersion, so it binds large fragments too weakly. A star marks what is adsorbed. Each fragment is alone in its cell on a clean face, where a film that grows is crowded and rough. Energies are electronic, with no zero-point energy unless they say so. Against 15 barriers of small molecules on Ru, Rh, Ir and NiAl, derived from measurements (three are those of functionals that match molecular beams, one of them RPBE), the mean absolute error was 0.41 eV (46% of the mean size) in rev-vdW-DF2, 0.50 (55%) in r²SCAN+rVV10, 0.35 (39%) in optB88-vdW and 0.16 (18%) in RPBE. On average rev-vdW-DF2 put the 7 from the gas 0.56 eV (77%) too low, the 5 splittings on the surface 0.29 eV (31%) too low and the 3 recombinations 0.28 eV (22%) too high. In rev-vdW-DF2, 29 differences between them of over 0.2 eV (0.87 on average) were 58% off, and 86% had the right sign. So rev-vdW-DF2 missed our pass mark (0.2 eV and 25%, with differences under 50% off and 85% right in sign). RPBE met it. Trends between faces are barely tested. No measured case had a halogen, a precursor or a large ligand, or was on Mo or a silicide. In all 26 whole reactions that were checked against tabulated enthalpies (of metal halides, carbonyls and RuO₄), all four methods put the way from the gaseous precursor to the film too far uphill, by a mean 1.6 to 1.9 eV a molecule (47% to 57% of the mean size). Their spread doesn't show this error, and how it's shared among the steps is unknown."], "members": [{"member": "Ru(0001)", "rev-vdW-DF2": 0.36, "r²SCAN+rVV10": 0.43, "optB88-vdW": 0.3, "RPBE": 0.1}, {"member": "Ru(10-11)", "rev-vdW-DF2": 0.21, "r²SCAN+rVV10": 0.2, "optB88-vdW": 0.23, "RPBE": 0.3}, {"member": "Ru(10-15)", "rev-vdW-DF2": 0.4, "r²SCAN+rVV10": 0.41, "optB88-vdW": 0.43, "RPBE": 0.44}], "agreement": {"margin": 0.05, "all methods but RPBE": {"on_each_member's_sign": {"agree": 3, "disagree": 0}, "on_each_pair's_order": {"agree": 2, "disagree": 0, "too_close_to_tell": 1}}, "all methods": {"on_each_member's_sign": {"agree": 3, "disagree": 0}, "on_each_pair's_order": {"agree": 1, "disagree": 1, "too_close_to_tell": 1}}, "r²SCAN+rVV10 against rev-vdW-DF2": {"on_each_member's_sign": {"agree": 3, "disagree": 0}, "on_each_pair's_order": {"agree": 2, "disagree": 0, "too_close_to_tell": 1}, "mean_difference": 0.0233, "mean_absolute_difference_as_percent_of_the_mean_size": 9.3, "mean_absolute_difference_in_changes_between_members_as_percent_of_their_mean_size": 42.1}, "optB88-vdW against rev-vdW-DF2": {"on_each_member's_sign": {"agree": 3, "disagree": 0}, "on_each_pair's_order": {"agree": 2, "disagree": 0, "too_close_to_tell": 1}, "mean_difference": -0.00333, "mean_absolute_difference_as_percent_of_the_mean_size": 11.3, "mean_absolute_difference_in_changes_between_members_as_percent_of_their_mean_size": 47.4}, "RPBE against rev-vdW-DF2": {"on_each_member's_sign": {"agree": 3, "disagree": 0}, "on_each_pair's_order": {"agree": 1, "disagree": 1, "too_close_to_tell": 1}, "mean_difference": -0.0433, "mean_absolute_difference_as_percent_of_the_mean_size": 40.2, "mean_absolute_difference_in_changes_between_members_as_percent_of_their_mean_size": 184.2}}}]}